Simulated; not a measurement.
{"formula": "Th2C3", "space_group": "I-43d", "property": "electric field gradients and quadrupole couplings", "method": {"name": "r²SCAN", "program": "dft", "known_error": "In our tests on 74 crystals, 83 quadrupole couplings of various elements lay typically 10% from the measured ones, and within 25% four times in five, though small ones can be far off."}, "notes": ["The gradients are for atoms at rest. Vzz is the tensor's principal value of largest size. A coupling is the size of eQVzz/h, for the isotope's tabulated quadrupole moment Q (Stone, IAEA, INDC(NDS)-0833, 2021).", "Spin–orbit coupling is left out, which can move the gradients at and beside Th. In our tests it moved some heavy elements' by next to nothing, and Bi's in Bi₂Se₃ by over half.", "We haven't compared a gradient at Th with measurement, so the known error doesn't cover it."], "caution": "Some of these results are doubtful; see the notes after them.", "structure": {"cell": {"a": 8.569}, "sites": [["Th", "16c", 0.0471, 0.0471, 0.0471], ["C", "24d", 0.2927, 0, 0.25]], "relaxed_in": "r²SCAN", "starting_structure": "a calculated one from the Materials Project"}, "values": {"sites": {"Th": {"Vzz_1e21_V_per_m2": -26.3, "asymmetry": 0.0, "Vzz_axis": "along ⟨111⟩", "isotope": "229Th", "quadrupole_coupling_size_MHz": 1981, "highest_NQR_line_MHz": 594}, "C": {"Vzz_1e21_V_per_m2": 2.06, "asymmetry": 0.91}}}, "ground_state": {"method": "r²SCAN", "program": "dft", "energy_above_hull_meV_per_atom": 22, "magnetic_order": "none"}, "notes_on_the_results": {"notes": ["Among the atoms of Th, Vzz lies along 4 different directions.", "At C, a coarser mesh of k-points may change the gradient by up to a quarter, or by 0.04 × 10²¹ V/m² where it is small.", "Where the asymmetry is near 1, Vzz's sign and axis say little."]}, "run_times": {"this_property": ["r²SCAN single point with electric field gradients (20 atoms, 9×9×9 k-mesh): 12 s on 16 vCPUs (AMD EPYC).", "r²SCAN single point with electric field gradients (20 atoms, 7×7×7 k-mesh): 20 s on 4 vCPUs (AMD EPYC).", "Together these used 4.5 vCPU-minutes."]}}